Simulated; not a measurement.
{"material": "amorphous SiO₂/largely crystalline HfO₂ with an oxide layer of Ac", "family": "dipole layers between amorphous silica and largely crystalline hafnia", "design": {"dopant": "Ac", "codopant": null, "share": 50}, "added_cations_1e14_per_cm2": {"Ac": 7.26}, "method": "Learned potentials made this structure. NEP89 quenched the two films, and PET-MAD relaxed them, and then, with every mass set to 25 u, melted the middle of the stack at 5000 K, held it at 3200 K for 4.5 ps, cooled it to 1400 K in 9 ps and then to 100 K, and relaxed it. r²SCAN at 500 eV (PAW, Γ point, dipole correction) then relaxed it for up to 12 steps, towards 0.12 eV/Å. Atoms tagged 0 stayed where the potentials put them, and those tagged 2 moved as one body. The undoped stacks' and crystalline oxides' values were calculated beforehand in the DFT code, with the same PAW files. A threshold shift is the vacuum step of a blank, which is the same stack with a layer of HfO₂, less this stack's.", "check_against_measurements": "This method missed its check: for six elements, differences between mean shifts were 0.32 V off, where 0.25 was allowed and predicting no change gives 0.44. That supports a large change's direction, and not its size. The other quantities are unchecked. No measured shift was compared for Ac.", "limits": "There is no silicon channel, gate metal or fixed charge, and the layer was put at the interface by hand. The potentials have no explicit long-range electrostatics. PET-MAD's energies favour large dipoles more than r²SCAN's do, so it probably exaggerates differences between layers. The slab's free faces can set its gap. The melt's height is fixed by an assumed volume for each oxide, which the added thickness mostly repeats.", "note": "This is one small glass. Its step scatters from glass to glass by 0.6 to 1.2 V, depending on the layer, so only the mean of many is a prediction. A state's shares are as the DFT code divides it among the atoms, and another division would give other shares.", "zero_of_the_shifts": "The blank only adds HfO₂ to HfO₂, which should shift nothing, yet its vacuum step lies 0.26 ± 0.05 V from that of the stack with no layer, for an unknown cause. So the zero of these shifts is unsure by about that much, and those from the blank were mostly more negative than the measured ones.", "threshold_shift_of_all_cells_V": {"mean": -0.705, "standard_error": 0.076, "cells": 128, "mean_from_the_stack_with_no_layer": -0.44}, "r2SCAN": {"vacuum_step_hafnia_less_silica_eV": -1.089, "slab_gap_eV": 3.797, "highest_filled_state_shares": {"O": 0.94, "Si": 0.02, "Hf": 0.0, "Ac": 0.04}, "lowest_empty_state_shares": {"O": 0.4, "Si": 0.0, "Hf": 0.6, "Ac": 0.0}, "threshold_shift_V": -0.495, "largest_force_left_eV_per_angstrom": 0.098, "dopants": {"Ac": {"effective_coordination_number": 5.53, "oxygen_bond_angstrom": 2.522, "share_of_its_oxygens_on_Si": 0.55, "share_of_its_oxygens_on_Hf": 0.48}}, "Si_O_Si_bridges": 39, "oxygens_on_one_Si": 18, "O_O_bonds": 0}, "structure_from_the_learned_potentials": {"cell_angstrom": [10.5, 10.5, 30.0], "elements": "O O Si O O O O Si O O O Si O O O Si O Si Si O O O O O O O Si O Si Si O O O Si O O Si O Si O Si O O O O Si O O Si O Si O O O O Si O O Si O O Si Si O O Si Si O Si Si O O O Hf O Hf O Hf Hf Hf Hf Hf O O O O O Hf O O O O O O O Hf O Hf O Hf O Hf O O Hf O Hf O Hf O O O Hf O O O O Hf O O O O O Hf O Hf Hf O O O Hf O Hf O O O O Hf O Hf O O O O O O Ac O Ac O Ac Ac O Ac Ac O O Ac O Ac O O O O", "tags": "01110110011110011111010011011001010100000110011000001100011110110000110111122212122222121112121122212221112212111122212212121121121111112222212111111111111111111111", "positions_angstrom": [[8.967, 6.445, 8.38], [2.027, 7.331, 18.596], [1.965, 3.409, 11.94], [2.754, 9.533, 9.872], [9.405, 0.626, 8.266], [6.955, 5.384, 11.782], [9.262, 5.001, 10.507], [9.169, 3.607, 6.511], [5.308, 5.463, 5.552], [0.484, 3.018, 17.211], [2.999, 6.22, 16.396], [1.963, 6.033, 17.564], [2.445, 0.714, 14.404], [7.286, 8.563, 8.144], [1.901, 3.538, 7.793], [0.275, 4.159, 16.09], [7.046, 10.446, 9.602], [2.048, 4.296, 9.185], [8.675, 0.042, 9.592], [0.771, 10.043, 12.776], [4.008, 9.13, 7.633], [3.595, 4.773, 9.369], [6.119, 5.39, 7.985], [0.86, 5.498, 9.053], [5.173, 10.116, 11.602], [5.923, 7.684, 12.349], [3.455, 10.267, 8.628], [9.178, 4.14, 15.822], [1.044, 0.952, 13.594], [6.698, 5.622, 6.433], [3.082, 10.198, 5.471], [8.856, 0.87, 11.01], [2.336, 0.606, 7.804], [6.376, 6.743, 11.108], [7.866, 4.524, 6.086], [1.714, 4.979, 12.195], [9.377, 0.523, 6.639], [7.292, 7.122, 6.077], [1.704, 3.716, 6.19], [3.676, 7.601, 5.337], [1.979, 0.696, 6.209], [4.972, 0.847, 16.34], [5.146, 6.615, 10.052], [3.804, 6.419, 7.517], [4.608, 0.813, 9.151], [7.707, 1.809, 11.824], [6.292, 1.917, 10.98], [8.884, 2.026, 6.187], [8.414, 7.812, 9.054], [9.402, 3.874, 8.096], [4.685, 5.792, 8.708], [0.396, 0.261, 6.062], [1.756, 3.198, 10.324], [3.448, 3.136, 12.575], [2.661, 4.949, 5.627], [9.754, 5.168, 9.001], [0.123, 4.007, 5.829], [10.256, 0.89, 14.622], [10.016, 6.819, 13.538], [8.336, 3.229, 12.118], [7.628, 7.43, 10.402], [7.172, 8.71, 6.51], [8.489, 4.802, 11.898], [1.006, 2.255, 12.627], [8.358, 9.813, 6.141], [4.127, 9.036, 6.016], [3.829, 6.07, 5.934], [2.122, 2.226, 5.634], [4.911, 8.902, 12.734], [5.709, 0.536, 10.314], [5.762, 9.239, 5.844], [9.378, 9.027, 9.616], [6.907, 2.471, 17.683], [9.216, 6.039, 20.512], [3.97, 9.786, 20.959], [3.955, 9.541, 23.128], [0.454, 5.66, 24.608], [2.202, 1.705, 24.232], [7.542, 8.669, 19.184], [7.451, 4.297, 23.138], [5.624, 5.688, 20.553], [2.204, 6.957, 24.236], [9.193, 5.707, 22.656], [7.455, 8.105, 24.663], [9.191, 0.457, 22.645], [0.453, 8.103, 24.659], [9.096, 10.028, 18.89], [0.453, 4.294, 23.134], [7.512, 9.764, 20.982], [0.443, 8.992, 17.075], [9.101, 4.756, 18.958], [5.706, 8.427, 22.847], [4.023, 8.759, 17.012], [2.202, 5.706, 22.653], [0.482, 5.686, 16.909], [0.382, 8.723, 19.071], [7.451, 2.852, 24.661], [7.453, 9.543, 23.128], [9.2, 3.181, 22.844], [9.281, 0.734, 20.575], [9.202, 8.427, 22.844], [0.452, 9.542, 23.13], [7.448, 0.41, 24.602], [0.534, 4.601, 20.893], [0.601, 3.235, 19.267], [1.062, 7.025, 14.012], [9.199, 1.706, 24.23], [5.701, 3.18, 22.847], [3.837, 8.744, 19.007], [5.704, 5.709, 22.655], [4.287, 1.761, 20.198], [4.11, 7.053, 20.084], [2.397, 0.868, 20.485], [7.468, 4.6, 21.044], [3.954, 0.407, 24.601], [2.205, 3.178, 22.842], [0.453, 2.85, 24.654], [5.732, 0.54, 20.615], [5.7, 0.458, 22.643], [3.954, 8.102, 24.659], [2.151, 4.864, 18.727], [2.203, 8.427, 22.844], [4.453, 3.541, 15.362], [5.705, 6.956, 24.241], [9.067, 7.441, 14.734], [7.575, 3.369, 19.313], [5.701, 1.703, 24.231], [5.704, 9.772, 18.946], [7.24, 7.04, 20.338], [0.445, 0.41, 24.601], [5.809, 9.587, 16.264], [9.324, 2.184, 19.058], [2.234, 5.95, 20.548], [0.301, 9.802, 20.896], [0.503, 7.112, 20.599], [3.87, 4.683, 21.036], [7.45, 5.66, 24.618], [9.202, 6.958, 24.24], [3.95, 2.85, 24.661], [3.953, 4.294, 23.135], [2.2, 0.455, 22.648], [9.788, 7.785, 12.253], [3.953, 5.66, 24.61], [1.36, 4.08, 14.963], [2.204, 9.892, 19.081], [7.313, 1.106, 13.202], [4.717, 1.69, 13.984], [6.846, 8.044, 17.377], [2.059, 8.908, 15.467], [7.671, 10.152, 15.754], [4.365, 2.889, 17.636], [1.522, 8.257, 11.332], [7.338, 1.802, 20.582], [3.153, 5.259, 14.119], [8.748, 9.673, 13.566], [9.342, 5.381, 13.134], [0.558, 1.838, 20.806], [8.493, 6.293, 16.743], [3.416, 8.352, 12.856], [8.922, 1.488, 16.653], [9.224, 7.434, 18.849], [5.899, 4.592, 18.918], [2.211, 2.151, 18.932], [5.344, 9.422, 14.234]]}, "structure_after_r2SCAN": {"cell_angstrom": [10.5, 10.5, 30.0], "elements": "O O Si O O O O Si O O O Si O O O Si O Si Si O O O O O O O Si O Si Si O O O Si O O Si O Si O Si O O O O Si O O Si O Si O O O O Si O O Si O O Si Si O O Si Si O Si Si O O O Hf O Hf O Hf Hf Hf Hf Hf O O O O O Hf O O O O O O O Hf O Hf O Hf O Hf O O Hf O Hf O Hf O O O Hf O O O O Hf O O O O O Hf O Hf Hf O O O Hf O Hf O O O O Hf O Hf O O O O O O Ac O Ac O Ac Ac O Ac Ac O O Ac O Ac O O O O", "tags": "01110110011110011111010011011001010100000110011000001100011110110000110111122212122222121112121122212221112212111122212212121121121111112222212111111111111111111111", "positions_angstrom": [[8.967, 6.445, 8.38], [2.191, 7.614, 18.44], [1.97, 3.549, 11.888], [2.783, 9.514, 9.86], [9.405, 0.626, 8.266], [6.958, 5.407, 11.797], [9.239, 4.99, 10.491], [9.169, 3.607, 6.511], [5.308, 5.463, 5.552], [0.742, 3.272, 17.124], [3.112, 6.516, 16.222], [2.106, 6.309, 17.42], [2.592, 0.851, 14.214], [7.286, 8.563, 8.144], [1.901, 3.538, 7.793], [0.44, 4.4, 16.0], [7.062, 10.424, 9.62], [2.045, 4.304, 9.184], [8.691, 0.036, 9.592], [0.844, 10.145, 12.705], [4.008, 9.13, 7.633], [3.601, 4.768, 9.346], [6.119, 5.39, 7.985], [0.86, 5.498, 9.053], [5.181, 10.173, 11.591], [5.956, 7.737, 12.334], [3.455, 10.267, 8.628], [9.341, 4.287, 15.784], [1.145, 1.067, 13.486], [6.698, 5.622, 6.433], [3.082, 10.198, 5.471], [8.901, 0.93, 10.951], [2.336, 0.606, 7.804], [6.384, 6.764, 11.113], [7.866, 4.524, 6.086], [1.737, 5.147, 11.996], [9.377, 0.523, 6.639], [7.292, 7.122, 6.077], [1.704, 3.716, 6.19], [3.676, 7.601, 5.337], [1.979, 0.696, 6.209], [5.124, 1.116, 16.222], [5.149, 6.606, 10.058], [3.804, 6.419, 7.517], [4.608, 0.813, 9.151], [7.742, 1.836, 11.766], [6.331, 1.963, 10.905], [8.884, 2.026, 6.187], [8.414, 7.812, 9.054], [9.402, 3.874, 8.096], [4.685, 5.792, 8.708], [0.396, 0.261, 6.062], [1.75, 3.2, 10.296], [3.469, 3.323, 12.481], [2.661, 4.949, 5.627], [9.754, 5.168, 9.001], [0.123, 4.007, 5.829], [10.42, 1.018, 14.58], [10.02, 6.888, 13.503], [8.335, 3.257, 12.137], [7.628, 7.423, 10.384], [7.172, 8.71, 6.51], [8.501, 4.828, 11.907], [1.019, 2.408, 12.588], [8.358, 9.813, 6.141], [4.127, 9.036, 6.016], [3.829, 6.07, 5.934], [2.122, 2.226, 5.634], [4.974, 8.98, 12.738], [5.726, 0.561, 10.299], [5.762, 9.239, 5.844], [9.392, 9.02, 9.589], [7.125, 2.696, 17.673], [9.453, 6.366, 20.383], [4.235, 10.102, 20.861], [4.199, 9.876, 23.004], [0.698, 5.995, 24.484], [2.446, 2.039, 24.108], [7.761, 8.962, 19.051], [7.694, 4.632, 23.014], [5.866, 6.007, 20.404], [2.447, 7.292, 24.112], [9.437, 6.042, 22.533], [7.699, 8.44, 24.539], [9.435, 0.791, 22.521], [0.697, 8.438, 24.535], [9.29, 10.349, 18.778], [0.697, 4.629, 23.01], [7.733, 10.063, 20.87], [0.639, 9.407, 16.984], [9.344, 5.048, 18.882], [5.95, 8.762, 22.724], [4.187, 9.022, 16.928], [2.446, 6.041, 22.529], [0.615, 5.922, 16.818], [0.589, 9.044, 18.913], [7.694, 3.187, 24.537], [7.696, 9.878, 23.005], [9.443, 3.516, 22.721], [9.518, 1.032, 20.461], [9.446, 8.762, 22.721], [0.696, 9.877, 23.006], [7.691, 0.745, 24.479], [0.796, 4.897, 20.788], [0.862, 3.525, 19.152], [1.085, 7.15, 13.889], [9.442, 2.041, 24.107], [5.945, 3.515, 22.723], [4.059, 9.048, 18.885], [5.948, 6.044, 22.531], [4.534, 2.096, 20.15], [4.331, 7.347, 19.931], [2.652, 1.181, 20.367], [7.689, 4.903, 20.94], [4.198, 0.742, 24.478], [2.448, 3.512, 22.718], [0.697, 3.185, 24.53], [5.972, 0.854, 20.474], [5.944, 0.792, 22.519], [4.197, 8.436, 24.535], [2.37, 5.159, 18.591], [2.447, 8.762, 22.72], [4.694, 3.85, 15.198], [5.948, 7.291, 24.117], [9.102, 7.481, 14.728], [7.824, 3.642, 19.236], [5.945, 2.038, 24.108], [5.917, 10.096, 18.805], [7.475, 7.358, 20.257], [0.689, 0.744, 24.477], [5.957, 9.858, 16.207], [9.567, 2.502, 18.996], [2.46, 6.255, 20.4], [0.502, 10.094, 20.795], [0.742, 7.408, 20.489], [4.123, 5.009, 20.919], [7.694, 5.995, 24.495], [9.446, 7.292, 24.117], [4.194, 3.184, 24.537], [4.197, 4.628, 23.012], [2.444, 0.789, 22.525], [9.746, 7.847, 12.221], [4.197, 5.994, 24.486], [1.489, 4.316, 14.84], [2.43, 10.178, 19.02], [7.332, 1.096, 13.111], [4.833, 1.903, 13.849], [6.97, 8.264, 17.341], [2.232, 9.08, 15.301], [7.828, 10.366, 15.764], [4.631, 3.204, 17.477], [1.528, 8.208, 11.343], [7.583, 2.108, 20.532], [3.277, 5.481, 13.943], [8.884, 9.785, 13.603], [9.371, 5.432, 13.106], [0.816, 2.13, 20.696], [8.462, 6.365, 16.737], [3.495, 8.377, 12.894], [9.211, 1.654, 16.61], [9.433, 7.735, 18.737], [6.225, 4.976, 18.747], [2.48, 2.448, 18.828], [5.451, 9.54, 14.203]]}, "run_times": ["melt and quench of 2 cells with the learned potential PET-MAD, 64 runs (164 atoms): 2,915 to 5,634 s each on 4 vCPUs (AMD EPYC, Intel Xeon).", "r²SCAN relaxation, 128 runs (164 atoms): 361 to 2,056 s each on 16 vCPUs (AMD EPYC, Intel Xeon).", "HSE06 single point, 4 runs (164 atoms): 862 to 1,192 s each on 16 vCPUs (AMD EPYC)."]}